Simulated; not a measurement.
{"formula": "Y2CSb", "space_group": "R-3m", "property": "Mössbauer parameters", "of": {"nucleus": "121Sb"}, "method": {"name": "r²SCAN", "program": "dft", "known_error": "In our tests its isomer shifts missed 16 measured ones by 0.5 mm/s on average, and its quadrupole couplings missed 83 measured ones of various elements, three of them Sb's, by 10% in the median."}, "notes": ["The parameters are for atoms at rest. Velocities are for the γ ray of 37.13 keV. The coupling is eQVzz, for the ground level's tabulated quadrupole moment Q of −543 mb (Stone, IAEA, INDC(NDS)-0833, 2021).", "The isomer shift is against InSb, from the density at the nucleus by a straight line that is fitted to the measured shifts of 16 sites. In our tests that line put InSb itself at +0.47 mm/s, and not at zero. How well it ranks similar crystals hasn't been tested.", "Spin–orbit coupling is left out, which can move the gradients at and beside Sb. In our tests it moved some heavy elements' by next to nothing, and Bi's in Bi₂Se₃ by over half."], "structure": {"cell": {"a": 3.694, "c": 22.452}, "sites": [["Y", "6c", 0, 0, 0.274], ["C", "3a", 0, 0, 0], ["Sb", "3b", 0, 0, 0.5]], "relaxed_in": "r²SCAN", "starting_structure": "a calculated one from the Alexandria database"}, "values": {"sites": {"Sb": {"isomer_shift_mm_per_s": -0.35, "quadrupole_coupling_mm_per_s": 14.48, "Vzz_1e21_V_per_m2": -33.0, "asymmetry": 0, "Vzz_axis": "along c"}}}, "ground_state": {"method": "r²SCAN", "program": "dft", "energy_above_hull_meV_per_atom": 136, "magnetic_order": "none"}, "notes_on_the_results": {"notes": ["By Löwdin's projections, Sb's valence shell holds 1.63 s and 3.67 p electrons, of which the p orbital along the axis of Vzz holds 1.43 electrons, and the two across it 1.12 each on average. These counts move charge from anions to cations, so they compare only between sites with like neighbours, and to about 0.03 electron. In our tests such counts followed large changes of a gradient, but not always those of about 10%. In a few test crystals an s electron was worth about −19 mm/s of shift, and a p electron +1."]}, "run_times": {"this_property": ["r²SCAN single point with electric field gradients, 2 runs (4 atoms): 9 s (5,324 k-points) and 16 s (10,800 k-points) on 16 vCPUs (Intel Xeon).", "r²SCAN single point (4 atoms, 2,700 k-points): 37 s on 4 vCPUs (Intel Xeon).", "Together these used 9.1 vCPU-minutes."]}}